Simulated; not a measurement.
{"series": "A molecule breaks one of a surface atom's bonds (the etchant: HX; the proton's relay: none; the surface: Si₀.₅Ge₀.₅(100)-(2×1), with one X on each dimer atom; the site: atom 49, (*Si)SiX₃; the bond: to *Si (a back bond); the atom's end groups: X₃; the atom's bonds to the solid: 1; the earlier steps: 2 × X₂)", "what_changes": "the halogen X", "about": "These values are gathered from the members' own records, and the series may have further members that aren't given here. A pair of members is compared in the methods that have both. The methods disagree on it if two put it in opposite orders, each by more than any stated margin, and it's otherwise too close to tell if one is within that margin. Signs are counted likewise. A percentage is null where the mean size is within the margin. Agreement between methods doesn't show that they're right.", "quantities": [{"quantity": "the adsorption energy, in eV", "methods_and_checks": [{"for": ["F"], "about": "Plane-wave PAW DFT on slabs in the DFT code, with no zero-point terms. A learned potential proposed the structures, r²SCAN+rVV10 converged them, and any other method is a single point on those. Where 17 saddles from the same search were set against experiments, mostly for small molecules on silicon and metals, r²SCAN+rVV10's energy from the gas was off by 0.38 eV on average (70% of their mean size), and too low in 16. Against seven measured activation energies of eliminations from silanes, halodisilanes and germanes in the gas, r²SCAN+rVV10 with zero-point terms was off by 0.18 eV on average (8%), and missed our mark on the changes between like reactions (0.28 eV off, or about 100% of their mean size). On those molecules ωB97M-V (7%) and CCSD(T) (5%) met our marks. The highest step of one atom's removal didn't predict the measured activation energies of eight whole etches of Si and SiO₂, and missed our mark. Three of those, all by halogens or their atoms, had a stage for which no path to a stable product was found, and the other five were off by 0.8 eV on average (about 80%). RPBE has no dispersion term, so can put a state that dispersion binds, as it does a large adsorbed molecule, far too high. The methods' agreement is therefore also counted without it."}, {"for": ["Cl"], "about": "Plane-wave PAW DFT on slabs in the DFT code, with no zero-point terms. A learned potential proposed the structures, r²SCAN+rVV10 converged them, and any other method is a single point on those. Where 17 saddles from the same search were set against experiments, mostly for small molecules on silicon and metals, r²SCAN+rVV10's energy from the gas was off by 0.38 eV on average (70% of their mean size), and too low in 16. Against seven measured activation energies of eliminations from silanes, halodisilanes and germanes in the gas, r²SCAN+rVV10 with zero-point terms was off by 0.18 eV on average (8%), and missed our mark on the changes between like reactions (0.28 eV off, or about 100% of their mean size). On those molecules ωB97M-V (7%) and CCSD(T) (5%) met our marks. The highest step of one atom's removal didn't predict the measured activation energies of eight whole etches of Si and SiO₂, and missed our mark. Three of those, all by halogens or their atoms, had a stage for which no path to a stable product was found, and the other five were off by 0.8 eV on average (about 80%). RPBE has no dispersion term, so can put a state that dispersion binds, as it does a large adsorbed molecule, far too high. The methods' agreement is therefore also counted without it. A value “on a cluster” is a hybrid's on the slab, corrected to the named method on a cluster that is cut from it, and so isn't independent of that hybrid's."}], "members": [{"member": "F", "note": "Its own record lists a doubt. Earlier steps left its group in a pit, and the value includes the relief of any strain there.", "r²SCAN+rVV10": -0.54, "HSE06-D3(BJ)": -0.41, "rev-vdW-DF2": -0.43, "RPBE": 0.02, "ωB97M-V": -0.53}, {"member": "Cl", "note": "Its own record lists a doubt. Its path starts with one bond already parted, for which no saddle was located. Earlier steps left its group in a pit, and the value includes the relief of any strain there. Its layer is crowded, and the value includes that strain or its relief.", "r²SCAN+rVV10": -0.21, "HSE06-D3(BJ)": -0.22, "rev-vdW-DF2": -0.2, "RPBE": 0.05, "ωB97M-V on a cluster": -0.2}], "agreement": {"margin": 0.03, "all methods but RPBE and ωB97M-V on a cluster": {"on_each_member's_sign": {"agree": 2, "disagree": 0}, "on_each_pair's_order": {"agree": 1, "disagree": 0}}, "all methods": {"on_each_member's_sign": {"agree": 0, "disagree": 1, "too_close_to_tell": 1}, "on_each_pair's_order": {"agree": 0, "disagree": 0, "too_close_to_tell": 1}}, "HSE06-D3(BJ) against r²SCAN+rVV10": {"on_each_member's_sign": {"agree": 2, "disagree": 0}, "on_each_pair's_order": {"agree": 1, "disagree": 0}, "mean_difference": 0.06, "mean_absolute_difference_as_percent_of_the_mean_size": 18.7, "mean_absolute_difference_in_changes_between_members_as_percent_of_their_mean_size": 42.4}, "rev-vdW-DF2 against r²SCAN+rVV10": {"on_each_member's_sign": {"agree": 2, "disagree": 0}, "on_each_pair's_order": {"agree": 1, "disagree": 0}, "mean_difference": 0.06, "mean_absolute_difference_as_percent_of_the_mean_size": 16.0, "mean_absolute_difference_in_changes_between_members_as_percent_of_their_mean_size": 30.3}, "RPBE against r²SCAN+rVV10": {"on_each_member's_sign": {"agree": 0, "disagree": 1, "too_close_to_tell": 1}, "on_each_pair's_order": {"agree": 0, "disagree": 0, "too_close_to_tell": 1}, "mean_difference": 0.41, "mean_absolute_difference_as_percent_of_the_mean_size": 109.3, "mean_absolute_difference_in_changes_between_members_as_percent_of_their_mean_size": 90.9}}}, {"quantity": "the reaction energy, in eV", "methods_and_checks": [{"for": ["F"], "about": "Plane-wave PAW DFT on slabs in the DFT code, with no zero-point terms. A learned potential proposed the structures, r²SCAN+rVV10 converged them, and any other method is a single point on those. Where 17 saddles from the same search were set against experiments, mostly for small molecules on silicon and metals, r²SCAN+rVV10's energy from the gas was off by 0.38 eV on average (70% of their mean size), and too low in 16. Against seven measured activation energies of eliminations from silanes, halodisilanes and germanes in the gas, r²SCAN+rVV10 with zero-point terms was off by 0.18 eV on average (8%), and missed our mark on the changes between like reactions (0.28 eV off, or about 100% of their mean size). On those molecules ωB97M-V (7%) and CCSD(T) (5%) met our marks. The highest step of one atom's removal didn't predict the measured activation energies of eight whole etches of Si and SiO₂, and missed our mark. Three of those, all by halogens or their atoms, had a stage for which no path to a stable product was found, and the other five were off by 0.8 eV on average (about 80%). RPBE has no dispersion term, so can put a state that dispersion binds, as it does a large adsorbed molecule, far too high. The methods' agreement is therefore also counted without it."}, {"for": ["Cl"], "about": "Plane-wave PAW DFT on slabs in the DFT code, with no zero-point terms. A learned potential proposed the structures, r²SCAN+rVV10 converged them, and any other method is a single point on those. Where 17 saddles from the same search were set against experiments, mostly for small molecules on silicon and metals, r²SCAN+rVV10's energy from the gas was off by 0.38 eV on average (70% of their mean size), and too low in 16. Against seven measured activation energies of eliminations from silanes, halodisilanes and germanes in the gas, r²SCAN+rVV10 with zero-point terms was off by 0.18 eV on average (8%), and missed our mark on the changes between like reactions (0.28 eV off, or about 100% of their mean size). On those molecules ωB97M-V (7%) and CCSD(T) (5%) met our marks. The highest step of one atom's removal didn't predict the measured activation energies of eight whole etches of Si and SiO₂, and missed our mark. Three of those, all by halogens or their atoms, had a stage for which no path to a stable product was found, and the other five were off by 0.8 eV on average (about 80%). RPBE has no dispersion term, so can put a state that dispersion binds, as it does a large adsorbed molecule, far too high. The methods' agreement is therefore also counted without it. A value “on a cluster” is a hybrid's on the slab, corrected to the named method on a cluster that is cut from it, and so isn't independent of that hybrid's."}], "members": [{"member": "F", "note": "Its own record lists a doubt. Earlier steps left its group in a pit, and the value includes the relief of any strain there.", "r²SCAN+rVV10": -1.34, "HSE06-D3(BJ)": -1.29, "rev-vdW-DF2": -1.33, "RPBE": -1.99, "ωB97M-V": -1.32}, {"member": "Cl", "note": "Its own record lists a doubt. Earlier steps left its group in a pit, and the value includes the relief of any strain there. Its layer is crowded, and the value includes that strain or its relief.", "r²SCAN+rVV10": -2.8, "HSE06-D3(BJ)": -2.53, "rev-vdW-DF2": -2.56, "RPBE": -4.14, "ωB97M-V on a cluster": -2.66}], "agreement": {"margin": 0.03, "all methods but RPBE and ωB97M-V on a cluster": {"on_each_member's_sign": {"agree": 2, "disagree": 0}, "on_each_pair's_order": {"agree": 1, "disagree": 0}}, "all methods": {"on_each_member's_sign": {"agree": 2, "disagree": 0}, "on_each_pair's_order": {"agree": 1, "disagree": 0}}, "HSE06-D3(BJ) against r²SCAN+rVV10": {"on_each_member's_sign": {"agree": 2, "disagree": 0}, "on_each_pair's_order": {"agree": 1, "disagree": 0}, "mean_difference": 0.16, "mean_absolute_difference_as_percent_of_the_mean_size": 7.7, "mean_absolute_difference_in_changes_between_members_as_percent_of_their_mean_size": 15.1}, "rev-vdW-DF2 against r²SCAN+rVV10": {"on_each_member's_sign": {"agree": 2, "disagree": 0}, "on_each_pair's_order": {"agree": 1, "disagree": 0}, "mean_difference": 0.125, "mean_absolute_difference_as_percent_of_the_mean_size": 6.0, "mean_absolute_difference_in_changes_between_members_as_percent_of_their_mean_size": 15.8}, "RPBE against r²SCAN+rVV10": {"on_each_member's_sign": {"agree": 2, "disagree": 0}, "on_each_pair's_order": {"agree": 1, "disagree": 0}, "mean_difference": -0.995, "mean_absolute_difference_as_percent_of_the_mean_size": 48.1, "mean_absolute_difference_in_changes_between_members_as_percent_of_their_mean_size": 47.3}}}]}